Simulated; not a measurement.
{"formula": "TlIn2UCl8", "space_group": "P2/m", "property": "band gap", "method": {"name": "HSE06, without phonons or spin–orbit coupling", "program": "dft", "known_error": "We have no test on such magnets, and in our tests on four magnetic dioxides of actinides HSE06 missed the measured gap by 0.3 eV on average."}, "notes": ["The least direct gap is taken within one spin.", "HSE06's band edges were sought on its k-mesh, at points where the ground state's bands lie at or near their edges, and where its own levels pointed to a narrower gap. So a place that symmetry doesn't fix is usually taken from those bands, and is only rough.", "Spin–orbit coupling, which is left out, splits a partly filled f shell, and may change this gap markedly.", "Coordinates of k are in the reciprocal axes of the conventional cell.", "The remaining notes are on the crystal's structure and ground state.", "A partly filled 5f shell has several states in r²SCAN, and a calculation can end in one that is up to 0.1 eV per atom above the lowest, with another gap and another ranking of the magnetic orders. In our tests against measurement, r²SCAN bound uranium's fluorides and chlorides too strongly, by 0.06 to 0.24 eV per atom, and most at its highest valences.", "The ground state's moments on uranium are the spins alone, without the orbital moments that spin–orbit coupling brings. The real moments on uranium, and their order, may be quite different, or they may vanish.", "r²SCAN puts the filled 5f levels of uranium too high and the empty ones too low, so the real gap may be much wider than r²SCAN's, as it was by 1.5 to 2 eV in our tests of three dioxides.", "r²SCAN+rVV10 can choose the wrong magnetic order, or give one to a crystal that really has none."], "caution": "The crystal's structure or ground state is in some doubt; see the notes after the results.", "values": {"band_gap_eV": 1.19, "gap_type": "between opposite spins", "valence_top_at": "near k = (0.25, 0, −0.38)", "conduction_bottom_at": "zone-boundary point k = (0.5, 0.5, −0.5)", "least_direct_gap_eV": 1.21, "least_direct_gap_at": "zone-boundary point k = (0.5, 0, −0.5)", "band_gap_with_spin_orbit_eV": null}, "structure": {"cell": {"a": 5.811, "b": 9.322, "c": 7.331, "beta": 106.23}, "sites": [["Tl", "1a", 0, 0, 0], ["In", "2l", 0.5, 0.2251, 0.5], ["U", "1b", 0, 0.5, 0], ["Cl", "2m", 0.541, 0, 0.2591], ["Cl", "2n", 0.4253, 0.5, 0.205], ["Cl", "4o", 0.0585, 0.2996, 0.7771]], "relaxed_in": "r²SCAN+rVV10", "starting_structure": "a calculated one from the Alexandria database"}, "ground_state": {"method": "r²SCAN+rVV10", "program": "dft", "energy_above_hull_meV_per_atom": 149, "band_gap_eV": 0.58, "band_gap_with_spin_orbit_eV": 0.53, "magnetic_order": "ferromagnetic", "kind_of_order_is_decided_in_this_method": false}, "notes_on_the_results": {"notes": ["The valence top is in the minority spin, and the conduction bottom in the other.", "HSE06 with spin–orbit coupling isn't set up here for magnets. The change that the coupling makes in r²SCAN+rVV10 would leave a gap of 1.14 eV, but what it does to this partly filled shell there needn't hold in HSE06.", "The remaining notes are on the crystal's structure and ground state.", "The crystal's relaxation moved far from the starting structure.", "The magnetic order is undecided, since the lowest states are too close to rank with confidence."]}, "run_times": {"this_property": ["HSE06 single point with band energies, 2 runs (12 atoms, 24 k-points, bands at 6 k-points, spin-polarised): 9.7 to 12 min each on 16 vCPUs.", "PBEsol+U single point, 3 runs (12 atoms, 6 k-points, spin-polarised): 12 to 47 s each on 4 vCPUs (Intel Xeon), summing to 80 s.", "PBEsol+U search for the lowest filling of the orbitals (12 atoms, 6 k-points, spin-polarised, light settings): 2.9 min on 4 vCPUs (Intel Xeon).", "Together these used 6.2 vCPU-hours."]}}